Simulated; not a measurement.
{"formula": "BaSi4O9", "space_group": "P321", "property": "Seebeck coefficient against doping and temperature", "of": {"carriers": "holes"}, "method": {"name": "Boltzmann equation at a constant relaxation time, on HSE06's bands with spin–orbit coupling, as our own script fitted them to its levels and r²SCAN's", "program": "The DFT code and BoltzTraP2 26.3.1", "known_error": "In our only tests with gaps over 1 eV in r²SCAN, on three oxides and TiCoSb, whose gaps reach 2.2 eV, it fell short of all 14 measured coefficients, typically by a third. Our checks add no k-points between the lines that a note describes, so a value can occasionally be off by several times what they show, above all where many bands cross near an edge, as in a supercell."}, "notes": ["Each mass is that of one parabolic band with as many holes and the same conductivity or Seebeck coefficient.", "The values without an axis are for grains of all orientations side by side.", "While one sign of carrier conducts, the coefficient depends on how the relaxation time changes with energy, and not on its length. The second set of values has scattering in proportion to the density of states, which in doped crystals missed measurements by more, nearly always falling short, and sometimes had the wrong sign.", "The highest power factor is sought among the dopings of 10¹⁷ to 10²¹ per cm³ that give the coefficient the carriers' own sign, and leave the Fermi level within 0.5 eV of the gap.", "Doping only moves the Fermi level in the static crystal's bands, which is crude at 10²¹ per cm³. Phonon drag and polarons are left out, and whether the crystal can be so doped or so heated isn't calculated.", "The remaining notes are on the crystal's structure and ground state.", "The measured crystal that matches it was made under high pressure, and may be only metastable at normal pressure.", "A real form can lie above another if it is made at high pressure or temperature. DFT can also misrank two forms, as r²SCAN puts rutile above anatase, and hcp Co above bcc.", "The gap in r²SCAN is typically 20 to 30% too narrow, by our tests."], "structure": {"cell": {"a": 11.266, "c": 4.487}, "sites": [["Ba", "3e", 0.3343, 0, 0], ["Si", "1a", 0, 0, 0], ["Si", "2d", "1/3", "2/3", 0.9032], ["Si", "3f", 0.8188, 0, 0.5], ["Si", "6g", 0.1477, 0.6649, 0.4125], ["O", "3f", 0.5289, 0, 0.5], ["O", "6g", 0.0713, 0.1491, 0.7657], ["O", "6g", 0.1114, 0.7863, 0.33], ["O", "6g", 0.186, 0.6018, 0.1308], ["O", "6g", 0.2586, 0.7406, 0.6759]], "relaxed_in": "r²SCAN", "starting_structure": "a measured one from the Crystallography Open Database"}, "values": {"net_doping_per_cm3": [1e+18, 1e+19, 1e+20, 1e+21], "seebeck_coefficient_microvolt_per_K": {"300 K": [650, 452, 260, 96], "600 K": [731, 533, 336, 145], "900 K": [772, 574, 376, 181]}, "seebeck_coefficient_with_scattering_by_density_of_states_microvolt_per_K": {"300 K": [589, 391, 202, 59], "600 K": [680, 482, 286, 103], "900 K": [727, 529, 331, 138]}, "seebeck_coefficient_by_axis_microvolt_per_K": {"a": {"300 K": [618, 420, 225, 44], "600 K": [683, 484, 286, 91], "900 K": [730, 531, 333, 140]}, "c": {"300 K": [658, 461, 268, 104], "600 K": [740, 542, 344, 152], "900 K": [778, 580, 382, 186]}}, "conductivity_over_relaxation_time_1e18_per_ohm_m_s": {"300 K": [0.012, 0.12, 1.1, 10], "600 K": [0.0093, 0.093, 0.91, 8.0], "900 K": [0.0069, 0.069, 0.68, 6.0]}, "conductivity_over_relaxation_time_by_axis_1e18_per_ohm_m_s": {"a": {"300 K": [0.0037, 0.037, 0.35, 2.1], "600 K": [0.0021, 0.021, 0.2, 1.4], "900 K": [0.0013, 0.013, 0.12, 0.93]}, "c": {"300 K": [0.027, 0.27, 2.7, 26], "600 K": [0.024, 0.24, 2.3, 21], "900 K": [0.018, 0.18, 1.8, 16]}}, "fermi_level_below_the_valence_band_top_eV": {"300 K": [-0.13, -0.07, 0.0, 0.09], "600 K": [-0.32, -0.2, -0.08, 0.06], "900 K": [-0.54, -0.36, -0.18, 0.01]}, "conductivity_mass_in_electron_masses": {"300 K": [2.4, 2.4, 2.5, 2.8], "600 K": [3.0, 3.0, 3.1, 3.5], "900 K": [4.1, 4.1, 4.1, 4.7]}, "seebeck_mass_in_electron_masses": {"300 K": [3.4, 3.4, 3.4, 3.4], "600 K": [3.2, 3.2, 3.1, 2.9], "900 K": [2.9, 2.9, 2.9, 2.7]}, "highest_power_factor_over_relaxation_time_1e10_W_per_m_K2_s": {"300 K": 11, "600 K": 18, "900 K": 20}, "doping_at_that_power_factor_per_cm3": {"300 K": 5e+20, "600 K": 6e+20, "900 K": 9e+20}, "seebeck_coefficient_at_that_power_factor_microvolt_per_K": {"300 K": 143, "600 K": 182, "900 K": 190}, "gap_of_these_bands_eV": 6.45}, "ground_state": {"method": "r²SCAN", "program": "dft", "energy_above_hull_meV_per_atom": 30, "magnetic_order": "none"}, "notes_on_the_results": {"notes": ["The bands are r²SCAN's, corrected by a fit to HSE06's own levels at 36 k-points. Near the edges the fit misses a point that is left out of it by about 2 meV, on average.", "The bands have a gap of 6.45 eV, against a gap of 5.32 eV in r²SCAN with spin–orbit coupling.", "Within 0.3 eV of their top, the valence bands have maxima at Γ (one valley), at M (one valley, with one spin, 0.07 eV lower), at K (2 valleys, 0.08 eV lower), at a point near k = (0.33, 0.33, 0.3) (2 valleys, 0.21 eV lower) and further off at other points. Here k is in the reciprocal axes of the conventional cell. Valleys with a barrier of under 15 meV between them count as one. Where the coupling parts the spins, a valley that is named for a point may lie beside it. Where two bands cross, the interpolation can make the crossing look like a valley.", "The sums count the calculated bands' states within 1.2 eV of the band edges, with BoltzTraP2's limit on the Fermi function's argument (fd._FD_XMAX) set to 60. For the second set, our script finds the mean squared velocity at each energy in bins of 0.005 meV, on up to eight randomly shifted k-meshes.", "BoltzTraP2 interpolated the bands from 562 k-points that symmetry leaves distinct, and misses further points near the edges by about 2 meV. The crystal's lattice planes lie up to 9.8 Å apart, so each k-point near a band edge was put on a line of 16 across the zone, at right angles to those planes. As a check, the sums were repeated with lines of half as many, with other random shifts. That changes the given tables of Seebeck coefficients and conductivities by 1% or less, with a coefficient's size taken as at least 86 μV/K and at most 500.", "The remaining notes are on the crystal's structure and ground state.", "The crystal's relaxation began in space group P3 with 42 atoms in the primitive cell, and ended within 0.03 Å of the higher symmetry of space group P321.", "Another structure of this formula, one from the Materials Project in space group P-6c2, lies 21 meV per atom below the crystal."]}, "run_times": {"this_property": ["r²SCAN+SOC single point with band energies, 12 runs (42 atoms, 20 k-points): from 40 s (bands at 6 k-points) to 7.0 min (bands at 63 k-points) on 16 vCPUs, summing to 47 min.", "Gaussian-process model of a hybrid's correction to the bands, 3 runs: 1 s each on 4 vCPUs (AMD EPYC), summing to 3 s.", "HSE06+SOC single point with band energies, 5 runs (42 atoms, 16 k-points, bands at 6 k-points, light settings): 13 to 17 min each on 16 vCPUs (AMD EPYC), summing to 74 min.", "BoltzTraP2, band interpolation and Boltzmann transport, 2 runs (42 atoms, 42 bands): 51 s (242 irreducible k-points) and 58 s (562 irreducible k-points) on 4 vCPUs (AMD EPYC).", "BoltzTraP2, band interpolation and search for valleys (42 atoms, 42 bands, 62 irreducible k-points): 3 s on 4 vCPUs (AMD EPYC).", "Together these used 32 vCPU-hours."]}}